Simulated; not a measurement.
{"formula": "LaMg3P3", "space_group": "P6_3/mmc", "property": "infrared spectrum", "method": {"name": "r²SCAN, from the harmonic vibrations at Γ and the Born charges", "program": "dft", "known_error": "In our tests of r²SCAN on 200 measured infrared and Raman lines of 41 crystals, half of the frequencies were within 1.6% and nine in ten within 7%, soft ones worst, but no intensity was compared with a measurement."}, "notes": ["By symmetry, the optical modes are 2A1g + 2E1g + 4E2g, seen in Raman spectra alone; 4A2u + 4E1u, seen in infrared spectra alone; and 4B1g + 3B2u + 3E2u, seen in neither.", "Only a few kinds of bond are examined in naming a mode's motion, so it may also stretch others.", "The lines are at their harmonic, transverse frequencies, and a negative one is imaginary. Stability away from Γ wasn't calculated. Intensities are areas, averaged over directions and for a mole of the formula as it's written. A relative one has the largest as 100, and is null where symmetry forbids the line. Brackets give the direction of the field that is absorbed. Only the main shares of the kinetic energy are given.", "The remaining notes are on the crystal's structure and ground state.", "The gap in r²SCAN is typically 20 to 30% too narrow, by our tests."], "caution": "Some of these results are doubtful; see the notes after them.", "structure": {"cell": {"a": 4.254, "c": 21.065}, "sites": [["La", "2a", 0, 0, 0], ["Mg", "2c", "1/3", "2/3", 0.25], ["Mg", "4f", "1/3", "2/3", 0.6322], ["P", "2d", "1/3", "2/3", 0.75], ["P", "4f", "1/3", "2/3", 0.0834]], "relaxed_in": "r²SCAN", "starting_structure": "a calculated one, made by putting other elements into a structure from the Materials Project or the Crystallography Open Database and relaxing it with the learned potential PET-OMat"}, "values": {"infrared_active_lines": 8, "strongest_line_cm-1": 259, "its_intensity_km_per_mol": 2198, "total_intensity_km_per_mol": 4711, "highest_polar_longitudinal_frequency_cm-1": 441, "lines": [{"frequency_cm-1": -14, "symmetry": "A2u (∥ c)", "relative_intensity": 17, "raman_active": false, "kinetic_energy": "Mg 85%"}, {"frequency_cm-1": 40, "symmetry": "E2u", "relative_intensity": null, "raman_active": false, "kinetic_energy": "La 68%, P 20%"}, {"frequency_cm-1": 65, "symmetry": "E2g", "relative_intensity": null, "raman_active": true, "kinetic_energy": "P 55%, Mg 45%"}, {"frequency_cm-1": 75, "symmetry": "E1u (⊥ c)", "relative_intensity": 2, "raman_active": false, "kinetic_energy": "P 45%, Mg 33%, La 22%"}, {"frequency_cm-1": 80, "symmetry": "B2u", "relative_intensity": null, "raman_active": false, "kinetic_energy": "La 73%, P 22%"}, {"frequency_cm-1": 81, "symmetry": "B1g", "relative_intensity": null, "raman_active": false, "kinetic_energy": "Mg 91%"}, {"frequency_cm-1": 128, "symmetry": "E2g", "relative_intensity": null, "raman_active": true, "kinetic_energy": "Mg 61%, P 39%"}, {"frequency_cm-1": 131, "symmetry": "E1u (⊥ c)", "relative_intensity": 11, "raman_active": false, "kinetic_energy": "Mg 41%, La 32%, P 28%"}, {"frequency_cm-1": 132, "symmetry": "E1g", "relative_intensity": null, "raman_active": true, "kinetic_energy": "Mg 61%, P 39%"}, {"frequency_cm-1": 133, "symmetry": "E2u", "relative_intensity": null, "raman_active": false, "kinetic_energy": "Mg 40%, La 31%, P 28%"}, {"frequency_cm-1": 147, "symmetry": "B1g", "relative_intensity": null, "raman_active": false, "kinetic_energy": "Mg 53%, P 47%"}, {"frequency_cm-1": 178, "symmetry": "A2u (∥ c)", "relative_intensity": 7, "raman_active": false, "kinetic_energy": "La 49%, P 34%, Mg 16%"}, {"frequency_cm-1": 221, "symmetry": "A1g", "relative_intensity": null, "raman_active": true, "kinetic_energy": "P 79%, Mg 21%"}, {"frequency_cm-1": 245, "symmetry": "A2u (∥ c)", "relative_intensity": 21, "raman_active": false, "kinetic_energy": "P 65%, Mg 33%"}, {"frequency_cm-1": 249, "symmetry": "B2u", "relative_intensity": null, "raman_active": false, "kinetic_energy": "P 59%, La 27%"}, {"frequency_cm-1": 259, "symmetry": "E1u (⊥ c)", "relative_intensity": 100, "raman_active": false, "kinetic_energy": "P 54%, Mg 45%", "motion": "stretches Mg–P"}, {"frequency_cm-1": 260, "symmetry": "E2u", "relative_intensity": null, "raman_active": false, "kinetic_energy": "P 52%, Mg 47%", "motion": "stretches Mg–P"}, {"frequency_cm-1": 272, "symmetry": "E2g", "relative_intensity": null, "raman_active": true, "kinetic_energy": "P 63%, Mg 37%", "motion": "stretches Mg–P"}, {"frequency_cm-1": 273, "symmetry": "E1g", "relative_intensity": null, "raman_active": true, "kinetic_energy": "P 61%, Mg 39%", "motion": "stretches Mg–P"}, {"frequency_cm-1": 273, "symmetry": "B1g", "relative_intensity": null, "raman_active": false, "kinetic_energy": "P 91%"}, {"frequency_cm-1": 348, "symmetry": "A1g", "relative_intensity": null, "raman_active": true, "kinetic_energy": "Mg 79%, P 21%", "motion": "stretches Mg–P"}, {"frequency_cm-1": 348, "symmetry": "B2u", "relative_intensity": null, "raman_active": false, "kinetic_energy": "Mg 81%, P 19%", "motion": "stretches Mg–P"}, {"frequency_cm-1": 400, "symmetry": "A2u (∥ c)", "relative_intensity": 31, "raman_active": false, "kinetic_energy": "P 57%, Mg 42%", "motion": "stretches Mg–P"}, {"frequency_cm-1": 406, "symmetry": "E2g", "relative_intensity": null, "raman_active": true, "kinetic_energy": "Mg 57%, P 43%", "motion": "stretches Mg–P"}, {"frequency_cm-1": 406, "symmetry": "E1u (⊥ c)", "relative_intensity": 26, "raman_active": false, "kinetic_energy": "Mg 57%, P 43%", "motion": "stretches Mg–P"}, {"frequency_cm-1": 441, "symmetry": "B1g", "relative_intensity": null, "raman_active": false, "kinetic_energy": "P 53%, Mg 47%", "motion": "stretches Mg–P"}]}, "ground_state": {"method": "r²SCAN", "program": "dft", "energy_above_hull_meV_per_atom": 19, "magnetic_order": "none"}, "notes_on_the_results": {"notes": ["The Born charges, as means over directions and each element's atoms, are 3.75 for La, 1.95 for Mg and −3.20 for P. A line's dipole needn't follow from the mean Born charges, since their principal values run from 2.66 to 4.30 for La, from 1.73 to 2.48 for Mg and from −3.69 to −2.22 for P.", "The lowest vibration at Γ, at 14i cm⁻¹, is too near zero to tell whether the crystal would distort."]}, "run_times": {"this_property": ["r²SCAN DFPT Γ-point phonons, permittivity and Born charges with their ground state (14 atoms, 98 k-points, 200-point k-mesh for the density and further k-points of its own for the field's response): 65 s on 16 vCPUs (AMD EPYC).", "r²SCAN DFPT Γ-point phonons with their ground state (14 atoms, 200 k-points): 45 s on 16 vCPUs (AMD EPYC).", "Together these used 29 vCPU-minutes."]}}